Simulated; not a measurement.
{"formula": "PtAg5Zn6", "space_group": "Immm", "property": "relaxed structure and formation energy", "method": {"name": "r²SCAN", "program": "dft", "known_error": "On alloys and other crystals with few anions or none in our tests, it missed measured formation enthalpies by 0.05 eV per atom and volumes by 1.5% on average. Its competing phases and elements may have used any of our builds. Put on one zero, their energies agreed within 0.13 meV per atom in nine of ten, but about one magnetic run in fifty ended in another state."}, "notes": ["The values with spin–orbit coupling rest on a further run, with no atom moved. All the others leave it out.", "The hull is built from a list of measured and predicted phases of these elements, in the same method. Most of those were relaxed by a learned potential and then loosely by DFT, which in a few left the potential's cell as it was.", "In our tests the cohesive energies of 22 transition metals missed by 0.4 eV per atom on average, and a compound carries its elements' errors in proportion.", "The states at the Fermi level are averaged over about 0.1 eV.", "A label such as Ag1 counts that element's sites, in the structure's order.", "The formation energy is relative to fcc Pt, fcc Ag and hcp Zn.", "Our list of phases has no other structure of this formula, so none was compared."], "values": {"formation_energy_eV_per_atom": -0.14, "energy_above_hull_meV_per_atom": 34, "cohesive_energy_eV_per_atom": 2.55, "band_gap_eV": 0.0, "states_at_fermi_level_per_eV_per_atom": 0.25, "unenhanced_sommerfeld_coefficient_mJ_per_K2_per_mol_of_atoms": 0.58, "density_g_per_cm3": 10.19, "volume_Å3_per_atom": 15.31, "magnetic_order": "none", "formation_energy_with_spin_orbit_eV_per_atom": -0.135, "band_gap_with_spin_orbit_eV": 0.0, "states_at_fermi_level_with_spin_orbit_per_eV_per_atom": 0.25, "dimensions_of_bonding": 3, "is_polar": false, "nearest_neighbours_Å": {"Pt–Zn": 2.61, "Ag–Zn": 2.68}, "neighbours": {"Pt": "8 Zn (4 at 2.61 and 4 at 2.64 Å) and 2 Ag at 3.12 Å", "Ag1": "8 Zn (4 at 2.68 and 4 at 2.78 Å), 4 Ag at 3.11 Å and 2 Pt at 3.12 Å", "Ag2": "8 Zn (4 at 2.74, 2 at 2.76 and 2 at 2.77 Å) and 6 Ag (2 at 3.04, 2 at 3.11 and 2 at 3.13 Å)", "Ag3": "8 Zn (4 at 2.68, 2 at 2.69 and 2 at 2.78 Å) and 4 Ag (2 at 3.04 and 2 at 3.13 Å)", "Zn1": "2 Pt at 2.64 Å, 6 Ag (2 at 2.76 and 4 at 2.78 Å) and 5 Zn (1 at 2.88 and 4 at 3.07 Å)", "Zn2": "1 Pt at 2.61 Å, 7 Ag at 2.68 to 2.77 Å and 3 Zn (1 at 3.01 and 2 at 3.07 Å)"}, "lowest_mixture_of_other_formulas": [{"formula": "Ag2Zn", "space_group": "P-62m", "share_of_atoms": 0.625, "formation_energy_eV_per_atom": -0.038, "structure_is_from": "Alexandria"}, {"formula": "PtZn3", "space_group": "I4/mmm", "share_of_atoms": 0.267, "formation_energy_eV_per_atom": -0.441, "structure_is_from": "the Materials Project"}, {"formula": "Pt2Zn11", "space_group": "I-43m", "share_of_atoms": 0.108, "formation_energy_eV_per_atom": -0.306, "structure_is_by_analogy": true}], "energy_above_that_mixture_meV_per_atom": 34}, "structure": {"cell": {"a": 4.42, "b": 6.249, "c": 13.303}, "sites": [["Pt", "2a", 0, 0, 0], ["Ag", "2d", 0.5, 0, 0.5], ["Ag", "4i", 0, 0, 0.3355], ["Ag", "4j", 0.5, 0, 0.1785], ["Zn", "4h", 0, 0.2693, 0.5], ["Zn", "8l", 0, 0.2405, 0.1602]], "relaxed_in": "r²SCAN", "before_relaxation": {"source": "a calculated one from the Alexandria database", "space_group": "C2/m", "cell": {"a": 13.239, "b": 7.148, "c": 4.249, "beta": 108.06}, "sites": [["Pt", "2a", 0, 0, 0], ["Ag", "2b", 0, 0.5, 0], ["Ag", "4i", 0.1774, 0, 0.6787], ["Ag", "4i", 0.3387, 0, 0.3394], ["Zn", "4h", 0, 0.2281, 0.5], ["Zn", "8j", 0.1613, 0.2405, 0.1616]]}}, "notes_on_the_results": {"notes": ["DFT reaches this structure both by itself and after a learned potential has taken the relaxation's first steps. No distortion of lower symmetry was looked for, except any that an order of spins or orbitals brings, so the crystal may be unstable against one.", "The crystal's relaxation began in space group C2/m with 12 atoms in the primitive cell, and ended within 0.03 Å of the higher symmetry of space group Immm.", "No lower state came from starting with parallel spins."]}, "run_times": {"relaxation_and_ground_state": ["The learned potential PET-MAD, first guess at the structure, which DFT may not use (12 atoms): 9 s on 4 vCPUs (AMD EPYC).", "r²SCAN single point, 3 runs (12 atoms): from 19 s to 21 s (both of those: 48 k-points, spin-polarised) on 4 vCPUs (AMD EPYC), summing to 60 s.", "r²SCAN single point, 2 runs (12 atoms, 200 k-points, spin-polarised, light settings): 7 to 9 s each on 16 vCPUs (AMD EPYC).", "r²SCAN relaxation, 5 runs (12 atoms): from 10 s (192 k-points, 7 steps) to 27 s (192 k-points, 13 steps) on 16 vCPUs (AMD EPYC), summing to 78 s.", "r²SCAN single point with band energies (12 atoms, 243 k-points, bands at 338 k-points): 13 s on 16 vCPUs (AMD EPYC).", "r²SCAN single point with density of states (12 atoms, 100 k-points, 800-point k-mesh for the density of states): 14 s on 16 vCPUs (AMD EPYC).", "r²SCAN+SOC single point with density of states (12 atoms, 100 k-points, 800-point k-mesh for the density of states): 46 s on 16 vCPUs (AMD EPYC).", "Together these used 49 vCPU-minutes."]}}